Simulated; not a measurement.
{"formula": "LiLa2SbO6", "space_group": "P2_1/c", "property": "Seebeck coefficient against doping and temperature", "of": {"carriers": "holes"}, "method": {"name": "Boltzmann equation at a constant relaxation time, on r²SCAN's bands with spin–orbit coupling", "program": "The DFT code and BoltzTraP2 26.3.1", "known_error": "In our only tests with gaps over 1 eV in r²SCAN, on three oxides and TiCoSb, whose gaps reach 2.2 eV, it fell short of all 14 measured coefficients, typically by a third."}, "notes": ["BoltzTraP2 interpolated the bands from 151 k-points that symmetry leaves distinct, and misses further points near the edges by about 2 meV.", "Each mass is that of one parabolic band with as many holes and the same conductivity or Seebeck coefficient.", "The values without an axis are for grains of all orientations side by side. In so low a symmetry the axes are the conductivity's principal ones, which are found anew at each doping and temperature.", "While one sign of carrier conducts, the coefficient depends on how the relaxation time changes with energy, and not on its length. The second set of values has scattering in proportion to the density of states, which in doped crystals missed measurements by more, nearly always falling short, and sometimes had the wrong sign.", "Doping only moves the Fermi level in the static crystal's bands, which is crude at 10²¹ per cm³. Phonon drag and polarons are left out, and whether the crystal can be so doped or so heated isn't calculated.", "The remaining notes are on the crystal's structure and ground state.", "The gap in r²SCAN is typically 20 to 30% too narrow, by our tests."], "caution": "Some of these results are doubtful; see the notes after them.", "values": {"net_doping_per_cm3": [1e+18, 1e+19, 1e+20, 1e+21], "seebeck_coefficient_microvolt_per_K": {"300 K": [757, 559, 363, 177], "600 K": [822, 623, 425, 227], "900 K": [853, 655, 457, 258]}, "seebeck_coefficient_with_scattering_by_density_of_states_microvolt_per_K": {"300 K": [616, 419, 228, 86], "600 K": [752, 554, 357, 173], "900 K": [812, 614, 416, 223]}, "seebeck_coefficient_by_axis_microvolt_per_K": {"best conducting": {"300 K": [761, 563, 367, 178], "600 K": [818, 620, 421, 222], "900 K": [846, 648, 449, 250]}, "second": {"300 K": [737, 539, 344, 159], "600 K": [839, 641, 443, 248], "900 K": [870, 672, 473, 274]}, "third": {"300 K": [773, 575, 379, 196], "600 K": [809, 611, 412, 212], "900 K": [847, 649, 450, 253]}}, "conductivity_over_relaxation_time_1e18_per_ohm_m_s": {"300 K": [0.0068, 0.068, 0.67, 5.9], "600 K": [0.0042, 0.042, 0.42, 3.9], "900 K": [0.0031, 0.031, 0.3, 2.9]}, "conductivity_over_relaxation_time_by_axis_1e18_per_ohm_m_s": {"best conducting": {"300 K": [0.01, 0.1, 1.0, 9.2], "600 K": [0.0064, 0.064, 0.64, 5.9], "900 K": [0.0045, 0.045, 0.45, 4.3]}, "second": {"300 K": [0.0056, 0.056, 0.54, 4.5], "600 K": [0.0034, 0.034, 0.34, 3.2], "900 K": [0.0027, 0.027, 0.27, 2.6]}, "third": {"300 K": [0.0045, 0.045, 0.44, 4.1], "600 K": [0.0029, 0.029, 0.28, 2.6], "900 K": [0.002, 0.02, 0.2, 1.8]}}, "fermi_level_below_the_valence_band_top_eV": {"300 K": [-0.15, -0.09, -0.03, 0.04], "600 K": [-0.38, -0.26, -0.14, -0.02], "900 K": [-0.63, -0.45, -0.27, -0.09]}, "conductivity_mass_in_electron_masses": {"300 K": [4.1, 4.1, 4.2, 4.8], "600 K": [6.7, 6.7, 6.7, 7.2], "900 K": [9.2, 9.2, 9.3, 9.8]}, "seebeck_mass_in_electron_masses": {"300 K": [7.7, 7.7, 7.8, 7.8], "600 K": [6.3, 6.3, 6.3, 6.0], "900 K": [5.4, 5.4, 5.4, 5.2]}, "highest_power_factor_over_relaxation_time_1e10_W_per_m_K2_s": {"300 K": 19, "600 K": 20, "900 K": 19}, "doping_at_that_power_factor_per_cm3": {"300 K": 1e+21, "600 K": 1e+21, "900 K": 1e+21}, "seebeck_coefficient_at_that_power_factor_microvolt_per_K": {"300 K": 177, "600 K": 227, "900 K": 258}, "gap_of_these_bands_eV": 4.93}, "structure": {"cell": {"a": 5.625, "b": 5.734, "c": 9.744, "beta": 125.01}, "sites": [["Li", "2a", 0, 0, 0], ["La", "4e", 0.2383, 0.0452, 0.749], ["Sb", "2d", 0.5, 0, 0.5], ["O", "4e", 0.1725, 0.1969, 0.4549], ["O", "4e", 0.2566, 0.718, 0.4507], ["O", "4e", 0.349, 0.0264, 0.2598]], "relaxed_in": "r²SCAN", "starting_structure": "a measured one from the Crystallography Open Database"}, "ground_state": {"method": "r²SCAN", "program": "dft", "energy_above_hull_meV_per_atom": 0, "magnetic_order": "none"}, "notes_on_the_results": {"notes": ["The bands have a gap of 4.93 eV, against a gap of 4.93 eV without spin–orbit coupling. r²SCAN puts empty f bands too low and filled ones too high, so these results would be unreliable if the narrow f bands of La lay near a band edge, which this calculation doesn't tell.", "Within 0.3 eV of their top, the valence bands have maxima at the zone-boundary point k = (0.5, 0, 0) (one valley), at the zone-boundary point k = (0.5, 0.5, −0.5) (one valley, shared by 2 bands, 0.03 eV lower), at the zone-boundary point k = (0.5, 0, 0) (one valley, 0.10 eV lower), at a point near k = (0.44, 0, −0.15) (2 valleys, 0.16 eV lower) and further off at other points. Here k is in the reciprocal axes of the conventional cell. Valleys with a barrier of under 15 meV between them count as one.", "The highest power factor is sought among the dopings of 10¹⁷ to 10²¹ per cm³ that give the coefficient the carriers' own sign, and leave the Fermi level within 0.5 eV of the gap. At 300, 600 and 900 K it is still rising at one of those limits."]}, "run_times": {"this_property": ["r²SCAN+SOC single point with band energies, 2 runs (20 atoms, 36 k-points): 32 s (bands at 48 k-points) and 57 s (bands at 143 k-points) on 16 vCPUs (AMD EPYC).", "BoltzTraP2, band interpolation and Boltzmann transport (20 atoms, 37 bands, 151 irreducible k-points): 8 s on 4 vCPUs (AMD EPYC).", "BoltzTraP2, band interpolation and search for valleys (20 atoms, 37 bands, 151 irreducible k-points): 3 s on 4 vCPUs (Intel Xeon).", "Together these used 24 vCPU-minutes."]}}